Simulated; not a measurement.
{"formula": "Ti3Ge", "space_group": "I-4", "property": "surface energy and work function", "of": {"face": "(1 0 0)", "termination": "Ti, with Ge at 0.09 Å and Ti at 0.34 Å beneath it as cut"}, "method": {"name": "r²SCAN on a slab", "program": "dft", "known_error": "In our r²SCAN tests on four faces of Fe and Ni, work functions were 0.25 to 1.0 eV too low, and Fe's mean surface energy matched measurement; other magnets' are untested."}, "notes": ["The slab was started in the crystal's magnetic order, and no other was tried at the face.", "The surface stress is rough: in our test on one face of a metal, it went from 0.8 to 1.9 N/m with the mesh and the thickness.", "The moments are sizes, for each element's outermost atoms, however deep those lie. Each is within a sphere whose radius is about 0.4 of its atom's shortest bond, so a change in that bond at the face changes the value by that alone.", "The cut breaks 34.3 Ti–Ti (2.85 to 3.13 Å) and 19.1 Ti–Ge (2.58 to 2.76 Å) bonds per nm², for the two new faces together.", "The slab is bare and stoichiometric. A learned potential (PET-OMat) chose its cut and starting positions, from which r²SCAN relaxed it. A reconstruction may have been missed, and no other thickness was tried.", "The remaining notes are on the crystal's structure and ground state.", "A real form can lie above another if it is made at high pressure or temperature. DFT can also misrank two forms, as r²SCAN puts rutile above anatase, and hcp Co above bcc."], "caution": "The crystal's structure or ground state is in some doubt; see the notes after the results.", "structure": {"cell": {"a": 10.205, "c": 5.143}, "sites": [["Ti", "8g", 0.0281, 0.1449, 0.2313], ["Ti", "8g", 0.0834, 0.6073, 0.0358], ["Ti", "8g", 0.1842, 0.7172, 0.4933], ["Ge", "8g", 0.037, 0.2081, 0.7264]], "relaxed_in": "r²SCAN", "starting_structure": "a calculated one from the Materials Project", "slab": {"atoms": 32, "thickness_A": 10.2, "surface_cell": {"a": 5.14, "b": 10.21, "gamma": 90.0}}}, "values": {"surface_energy_J_per_m2": 2.02, "work_function_eV": 3.83, "tensile_surface_stress_averaged_over_directions_N_per_m": 1.8, "outer_atoms_move_out_from_slab_middle_A": {"Ti": -0.23}, "moment_within_spheres_of_topmost_atoms_μB": {"Ti": 0.97}, "their_moment_within_spheres_in_the_crystal_μB": {"Ti": 0.06}}, "ground_state": {"method": "r²SCAN", "program": "dft", "energy_above_hull_meV_per_atom": 16, "magnetic_order": "antiferromagnetic", "kind_of_order_is_decided_in_this_method": false}, "notes_on_the_results": {"notes": ["Another cut of this face gives 1.89 J/m².", "The remaining notes are on the crystal's structure and ground state.", "Another structure of this formula, one built by analogy in space group P4_2/n, lies 10 meV per atom below the crystal.", "The magnetic order is undecided, since the lowest states are too close to rank with confidence. DFT often gives a metal weak moments that the real one lacks, so this one's may not be real."]}, "run_times": {"this_property": ["The learned potential PET-OMat, first guess at the structure, which DFT may not use (16 atoms): 11 s on 4 vCPUs (AMD EPYC).", "The learned potential PET-OMat, screening and relaxations of candidate slabs, 3 runs (at most 96 atoms): from 75 s (1 face) to 5.4 min (15 faces) on 16 vCPUs (AMD EPYC), summing to 9.2 min.", "r²SCAN relaxation in a fixed cell, 5 runs (spin-polarised, cell with vacuum): from 25 min (32 atoms, 64 k-points, 5 steps) to 1.7 h (48 atoms, 25 k-points, 13 steps) on 16 vCPUs (AMD EPYC), summing to 4.5 h.", "r²SCAN single point, 6 runs (spin-polarised): from 8.8 min (16 atoms, 858 k-points) to 36 min (16 atoms, 1,089 k-points) on 16 vCPUs (AMD EPYC), summing to 93 min.", "r²SCAN single point, 2 runs (48 atoms, 64 k-points, spin-polarised, cell with vacuum): 25 to 26 min each on 32 vCPUs (AMD EPYC).", "Together these used 127 vCPU-hours.", "These runs were for 5 cuts of its faces together."]}}